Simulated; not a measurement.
{"formula": "KTlMn2Cl6", "space_group": "C2/c", "property": "effective masses", "method": {"name": "r²SCAN+U+rVV10 without spin–orbit coupling or phonons, as the bare bands' conductivity masses, averaged over each edge's carriers at 300 K", "program": "The DFT code and BoltzTraP2 26.3.1"}, "notes": ["A carrier's mass is the harmonic mean over directions.", "The distance to the next band is the least at one k-point, among the states within 0.1 eV of the edge.", "Spin–orbit coupling on its heavy atoms can change the masses markedly.", "The moments are held in their order, which a real crystal may have lost at 300 K. Another order, even of nearly the same energy, can halve or double a heavy mass.", "These masses can depend strongly on the U, and with the same U two codes differed by a quarter in one of our tests. Real carriers in such a crystal may hop as small polarons, which are left out.", "Coordinates of k are in the reciprocal axes of the conventional cell.", "The remaining notes are on the crystal's structure and ground state.", "In our tests on five chlorides and bromides, the gap in r²SCAN with a U was up to 1.5 eV too narrow.", "With spin–orbit coupling a gap in r²SCAN+U+rVV10 is usually too narrow, so it needn't be nearer the real one than the gap without.", "r²SCAN+U+rVV10 can choose the wrong magnetic order, or give one to a crystal that really has none."], "caution": "Some of these results are doubtful; see the notes after them.", "values": {"electron_mass_mₑ": 3.3, "electron_masses_by_direction_mₑ": {"at 25° from [10−1]": 1.6, "along b": 5.3, "at 10° from [101]": 10}, "electron_density_of_states_mass_mₑ": 4.0, "effective_density_of_conduction_states_at_300_K_per_cm3": 2e+20, "conduction_bottom_at": "zone-boundary point k = (1, 0, 0)", "distance_to_the_next_conduction_band_of_its_spin_eV": 0.04, "hole_mass_mₑ": 14, "hole_masses_by_direction_mₑ": {"at 13° from the normal to the ab plane": 8.8, "at 13° from a": 17, "along b": 23}, "hole_density_of_states_mass_mₑ": 9.2, "effective_density_of_valence_states_at_300_K_per_cm3": 7.1e+20, "valence_top_at": "zone-boundary point k = (1, 0, 0)", "distance_to_the_next_valence_band_of_its_spin_eV": 0.0}, "structure": {"cell": {"a": 14.306, "b": 11.236, "c": 7.475, "beta": 104.71}, "sites": [["K", "4e", 0, 0.1043, 0.25], ["Tl", "4e", 0, 0.6788, 0.25], ["Mn", "8f", 0.2211, 0.4062, 0.2292], ["Cl", "8f", 0.1119, 0.1063, 0.6477], ["Cl", "8f", 0.153, 0.2253, 0.1102], ["Cl", "8f", 0.1507, 0.4503, 0.4894]], "relaxed_in": "r²SCAN+U+rVV10 (U = 1.7 eV on Mn)", "starting_structure": "a calculated one from the Alexandria database"}, "ground_state": {"method": "r²SCAN+U+rVV10", "program": "dft", "energy_above_hull_meV_per_atom": 90, "magnetic_order": "antiferromagnetic"}, "notes_on_the_results": {"notes": ["The remaining notes are on the crystal's structure and ground state.", "The crystal's relaxation moved far from the starting structure."], "on_the_method": {"known_error": "We have no test on magnets or on bands as narrow as its electrons' and holes', whose masses depend strongly on the functional and the U, and whose real carriers often hop as small polarons."}}, "run_times": {"this_property": ["r²SCAN+U+rVV10 single point with band energies, 5 runs (20 atoms, 75 k-points, spin-polarised): from 59 s (bands at 32 k-points) to 4.8 min (bands at 320 k-points) on 16 vCPUs, summing to 12 min.", "BoltzTraP2, band interpolation and Boltzmann transport (20 atoms, 30 bands, 395 irreducible k-points): 7 s on 4 vCPUs (AMD EPYC).", "Together these used 3.3 vCPU-hours."]}}